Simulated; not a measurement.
{"formula": "K3Ag3Bi2", "space_group": "R-3m", "property": "relaxed structure and formation energy", "method": {"name": "r²SCAN+rVV10", "program": "our DFT code"}, "notes": ["A learned potential took the relaxation's first steps, and DFT finished it. No distortion of lower symmetry was looked for, except any that an order of spins or orbitals brings, so the crystal may be unstable against one.", "The values with spin–orbit coupling rest on a further run, with no atom moved. All the others leave it out. In our tests on six compounds, our DFT code and VASP differed by 0.01 eV per atom on average in the coupling's effect on the formation energy.", "The hull is built from a list of measured and predicted phases of these elements, in the same method. Most of those were relaxed by a learned potential and then loosely by DFT, which in a few left the potential's cell as it was.", "In our tests the cohesive energies of 22 transition metals missed by 0.4 eV per atom on average, and a compound carries its elements' errors in proportion.", "Without spin–orbit coupling, which lowers free atoms of Tl, Pb, Bi and Po, the cohesive energy is too high.", "A label such as K1 counts that element's sites, in the structure's order.", "The formation energy is relative to bcc K, fcc Ag and rhombohedral Bi.", "Our list of phases has no other structure of this formula, so none was compared.", "The gap in r²SCAN+rVV10 is typically 20 to 30% too narrow, by our tests.", "With spin–orbit coupling a gap in r²SCAN+rVV10 is usually too narrow, so it needn't be nearer the real one than the gap without."], "values": {"formation_energy_eV_per_atom": -0.312, "energy_above_hull_meV_per_atom": 6, "cohesive_energy_eV_per_atom": 2.48, "band_gap_eV": 1.22, "gap_is_direct": true, "least_direct_gap_eV": 1.22, "density_g_per_cm3": 5.75, "volume_Å3_per_atom": 31.01, "magnetic_order": "none", "formation_energy_with_spin_orbit_eV_per_atom": -0.3, "band_gap_with_spin_orbit_eV": 0.9, "least_direct_gap_with_spin_orbit_eV": 0.9, "dimensions_of_bonding": 3, "is_polar": false, "nearest_neighbours_Å": {"Ag–Bi": 2.8, "K–Bi": 3.54}, "neighbours": {"K1": "6 Bi at 3.90 Å, 6 K at 4.01 Å and 6 Ag at 4.21 Å", "K2": "4 Bi (3 at 3.54 and 1 at 3.55 Å), 6 Ag at 3.61 Å and 4 K (1 at 3.84 and 3 at 4.01 Å)", "Ag": "2 Bi at 2.80 Å, 4 Ag at 3.06 Å and 6 K (4 at 3.61 and 2 at 4.21 Å)", "Bi": "3 Ag at 2.80 Å and 7 K (3 at 3.54, 1 at 3.55 and 3 at 3.90 Å)"}, "lowest_mixture_of_other_formulas": [{"formula": "K2AgBi", "space_group": "Cmcm", "share_of_atoms": 0.5, "formation_energy_eV_per_atom": -0.397, "structure_is_from": "the Materials Project"}, {"formula": "KBi", "space_group": "P2_1/c", "share_of_atoms": 0.25, "formation_energy_eV_per_atom": -0.477, "structure_is_from": "the Materials Project"}, {"formula": "Ag", "share_of_atoms": 0.25}], "energy_above_that_mixture_meV_per_atom": 6}, "structure": {"cell": {"a": 6.121, "c": 22.935}, "sites": [["K", "3a", 0, 0, 0], ["K", "6c", 0, 0, 0.4163], ["Ag", "9d", 0.5, 0, 0.5], ["Bi", "6c", 0, 0, 0.2616]], "relaxed_in": "r²SCAN+rVV10", "before_relaxation": {"source": "a calculated one, made by putting other elements into a structure from the Materials Project or the Crystallography Open Database and relaxing it with the learned potential PET-OMat", "space_group": "R-3m", "cell": {"a": 6.295, "c": 23.269}, "sites": [["K", "3a", 0, 0, 0], ["K", "6c", 0, 0, 0.4163], ["Ag", "9d", 0.5, 0, 0.5], ["Bi", "6c", 0, 0, 0.2606]]}}, "notes_on_the_results": {"notes": ["The relaxed crystal is itself among the listed phases, one built by analogy with a form of K₃Ag₃As₂.", "No moments survive from a start with parallel spins.", "The band gap is direct, at the zone-boundary point k = (0, 0, 1.5). Here k is in the reciprocal axes of the conventional cell."], "on_the_method": {"known_error": "On compounds with a large volume per atom in our tests, it missed measured formation enthalpies by 0.06 eV per atom and volumes by 1.7% on average. Its competing phases and elements may have used any of our builds. Put on one zero, their energies agreed within 0.13 meV per atom in nine of ten, but about one magnetic run in fifty ended in another state."}}, "run_times": {"relaxation_and_ground_state": ["The learned potential PET-MAD, first guess at the structure, which DFT may not use (8 atoms): 13 s on 4 vCPUs (AMD EPYC).", "Our DFT code, r²SCAN+rVV10 single point, 3 runs (8 atoms): from 7 s (25 k-points) to 14 s (196 k-points) on 4 vCPUs (Intel Xeon), summing to 29 s.", "Our DFT code, r²SCAN+rVV10 relaxation (8 atoms, 49 k-points, 6 steps): 19 s on 4 vCPUs (Intel Xeon).", "Our DFT code, r²SCAN+rVV10 single point with band energies, 3 runs (8 atoms, 49 k-points): from 11 s (bands at 28 k-points) to 20 s (bands at 48 k-points) on 4 vCPUs (Intel Xeon), summing to 46 s.", "Our DFT code, r²SCAN+rVV10+SOC single point with band energies, 2 runs (8 atoms, 25 k-points): 4 s (bands at 8 k-points) and 9 s (with a search for the band edges over many further k-points) on 16 vCPUs.", "Together these used 11 vCPU-minutes."]}}